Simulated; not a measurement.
{"formula": "C13H12HgN8", "space_group": "P-1", "property": "Bader charges", "method": {"name": "r²SCAN+rVV10, with Bader's analysis of the density", "program": "our DFT code", "known_error": "In our tests on over 100 crystals, our DFT code's and VASP's mean charges of an element differed by 0.01 e in the median, and by about 0.3 e at most, in perchlorates, where our DFT code's match a calculation with all the electrons."}, "notes": ["Sites are numbered by element in the order of the structure's list, and are given only where an element's atoms differ by 0.05 e or more.", "A Bader charge is not an oxidation state: in a salt it's usually smaller, and in an alloy it also counts how the atoms share the space.", "Our own script averages the atoms' charges, and gives any maximum of the density on a bond between two like atoms of a non-metal or metalloid to those atoms.", "The values leave out spin–orbit coupling.", "The remaining notes are on the crystal's structure and ground state.", "r²SCAN makes azides too stable beside N₂. So an azide can seem stable though the real one would release energy by giving off N₂."], "caution": "The crystal's structure or ground state is in some doubt; see the notes after the results.", "structure": {"cell": {"a": 6.55, "b": 10.319, "c": 11.632, "alpha": 70.42, "beta": 69.34, "gamma": 75.16}, "sites": [["Hg", "2i", 0.2124, 0.1111, 0.4834], ["C", "2i", 0.1816, 0.3984, 0.218], ["C", "2i", 0.196, 0.4765, 0.0935], ["C", "2i", 0.2026, 0.0755, 0.7664], ["C", "2i", 0.219, 0.4519, 0.303], ["C", "2i", 0.231, 0.1075, 0.8659], ["C", "2i", 0.2419, 0.2987, 0.6351], ["C", "2i", 0.2467, 0.3982, 0.5111], ["C", "2i", 0.2465, 0.6114, 0.0496], ["C", "2i", 0.2678, 0.2408, 0.847], ["C", "2i", 0.2736, 0.3378, 0.7304], ["C", "2i", 0.2584, 0.6965, 0.9157], ["C", "2i", 0.2661, 0.5884, 0.2605], ["C", "2i", 0.28, 0.6656, 0.1357], ["N", "2i", 0.1655, 0.0053, 0.3652], ["N", "2i", 0.2242, 0.048, 0.2509], ["N", "2i", 0.2084, 0.3637, 0.4255], ["N", "2i", 0.208, 0.1692, 0.6544], ["N", "2i", 0.2764, 0.0836, 0.1408], ["N", "2i", 0.2787, 0.6887, 0.5613], ["N", "2i", 0.326, 0.778, 0.5822], ["N", "2i", 0.3754, 0.8686, 0.6039], ["H", "2i", 0.0973, 0.7592, 0.9104], ["H", "2i", 0.1403, 0.2943, 0.2513], ["H", "2i", 0.1691, 0.4319, 0.0288], ["H", "2i", 0.1795, 0.9726, 0.7737], ["H", "2i", 0.227, 0.0295, 0.956], ["H", "2i", 0.2827, 0.5002, 0.4987], ["H", "2i", 0.2917, 0.2672, 0.9234], ["H", "2i", 0.2984, 0.4439, 0.7111], ["H", "2i", 0.2897, 0.6353, 0.3247], ["H", "2i", 0.305, 0.6309, 0.851], ["H", "2i", 0.3167, 0.7711, 0.104], ["H", "2i", 0.3781, 0.7679, 0.8801]], "relaxed_in": "r²SCAN+rVV10", "starting_structure": "a measured one from the Crystallography Open Database"}, "values": {"mean_charges_e": {"Hg": 1.03, "C": 0.16, "N": -0.49, "H": 0.07}, "charges_of_unlike_sites_e": {"C1": -0.02, "C2": -0.03, "C3": 0.54, "C4": 0.41, "C5": -0.01, "C6": 0.54, "C7": 0.71, "C8": 0.0, "C9": -0.01, "C10": -0.01, "C11": -0.02, "C12": -0.05, "C13": -0.03, "N1": -0.31, "N2": -0.22, "N3": -1.3, "N4": -1.3, "N5": -0.08, "N6": -0.17, "N7": -0.24, "N8": -0.29, "H1": 0.03, "H2": 0.06, "H3": 0.04, "H4": 0.12, "H5": 0.1, "H6": 0.13, "H7": 0.09, "H8": 0.11, "H9": 0.07, "H10": 0.03, "H11": 0.05, "H12": 0.04}, "mean_basin_volumes_Å3": {"Hg": 20.1, "C": 10.0, "N": 14.2, "H": 6.4}}, "ground_state": {"method": "r²SCAN+rVV10", "program": "our DFT code", "energy_above_hull_meV_per_atom": 318, "magnetic_order": "none"}, "notes_on_the_results": {"notes": ["The remaining notes are on the crystal's structure and ground state.", "Its volume ends 5% smaller than in the measured structure from which it began. The calculation leaves out thermal and zero-point expansion.", "In our tests on crystals of molecules, so narrow a gap in r²SCAN+rVV10 was typically 25 to 40% narrower than HSE06's, which may itself be too narrow."]}, "run_times": {"this_property": ["Our DFT code, r²SCAN+rVV10 single point with Bader charges (68 atoms, 72 k-points): 32 s on 16 vCPUs (AMD EPYC)."]}}